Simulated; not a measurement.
{"material": "monolayer PdSe₂ on Cd(0001)", "family": "contacts to monolayer semiconductors", "design": {"channel": "PdSe2", "contact": "Cd", "face": null}, "system": "monolayer PdSe₂ on Cd(0001)", "channel": "PdSe₂", "contact": "Cd", "contact_structure": "hcp", "contact_face": "(0001)", "method": "One unstrained sheet on a slab of the contact, relaxed in r²SCAN+rVV10 by our DFT code, with 0.1 eV of Gaussian smearing, from a structure that the learned potential PET-MAD had chosen and relaxed. The free sheet's HSE06 band edges, with spin–orbit shifts from r²SCAN in VASP, are placed by the electrostatic potential at the sheet's innermost atoms. The values are the cells' weighted mean.", "check_against_measurements": {"summary": "Against published spectra of 18 monolayers on clean conductors (such as those of Bruix et al.), hole barriers were 0.20 eV off (root mean square, and 0.64 at worst), and the change from one channel to another 0.13 eV off, while three monolayer transistors' electron barriers (Xing et al. and Liu et al.) were 0.16 to 0.63 eV under the calculated ones. The change from one contact to another is much less sure: in those spectra it was 0.23 eV off, no better than predicting no change (0.20), and in devices, mostly of thicker flakes that were calculated as one sheet, it was 0.34 eV off against 0.42, a gain that rests on one laboratory's series, with only 5 of 14 large calculated changes measured at half their size or more. One more measured contact gave no result, as its relaxation didn't settle. A later comparison, with one spectrum each of MoSSe, WSSe, PtTe₂, phosphorene, arsenene and PbI₂ (such as that of Sakano et al.), was worse: their hole barriers were 0.38 eV off (0.73 for phosphorene), and a change of channel 0.41 eV, against 0.73 for predicting none. Beyond those, only the dichalcogenides of Mo and W, PtSe₂, InSe and GaSe were compared. The other properties, the metallic compounds and most of the other contacts weren't.", "properties": {"electron barrier": {"bar": "missed, with an error of 0.23 eV in a change of contact in spectra, against 0.20 for predicting no change, though it met the bar in devices and, over all the spectra, for a change of channel", "least_change_taken_as_resolved": "0.45 eV"}, "hole barrier": {"bar": "missed, with an error of 0.23 eV in a change of contact in spectra, against 0.20 for predicting no change, though it met the bar in devices and, over all the spectra, for a change of channel", "least_change_taken_as_resolved": "0.45 eV"}}, "failed": {"a barrier's change between two contacts, against spectra": "an error in a change of 0.23 eV, against a bar of 0.40 and 0.20 for predicting no change, though it beat that against devices"}}, "limits": "This is an ideal, clean and static contact to an undoped sheet, unlike a metal that is evaporated straight onto one. The free sheet's edges are moved rigidly, which leaves out the contact's screening of the gap and the mixing of their states. Barriers read from transistors can be far lower. Only pure Fe, Co and Ni have spin, and no charge density wave is looked for, though a contact's free top layer can relax into one. The sheet can shift one thin slab's work function by up to about 0.3 eV.", "definitions": "The electron barrier is the sheet's conduction edge less the Fermi level, and the hole barrier the Fermi level less its valence edge. The spacing is between the two facing planes of atoms. The work of separation parts the two without letting either relax.", "free_sheet": {"structure": "pentagonal", "lattice_A": [5.642, 5.847], "ionisation_energy_eV": 5.971, "electron_affinity_eV": 3.726}, "values": {"electron_barrier_eV": 0.593, "hole_barrier_eV": 1.652, "work_function_of_slab_underside_eV": 3.891, "vacuum_level_change_on_adding_sheet_eV": 0.493, "rigid_work_of_separation_J_per_m2": 0.509, "spacing_between_outer_planes_A": 2.929}, "cells": [{"contact_thickness": "4 planes", "contact_strains": [0.0255, -0.0282], "area_A2": 164.92, "weight": 0.5, "values": {"electron_barrier_eV": 0.62, "hole_barrier_eV": 1.625, "work_function_of_slab_underside_eV": 3.943, "vacuum_level_change_on_adding_sheet_eV": 0.47, "rigid_work_of_separation_J_per_m2": 0.494, "spacing_between_outer_planes_A": 2.937}, "largest_force_eV_per_A": 0.012, "structure_from_learned_potential": {"cell_A": [[0.0, 5.847, 0.0], [-28.208, 0.0, 0.0], [0.0, 0.0, 27.414]], "symbols": ["Se", "Se", "Pd", "Pd", "Se", "Se", "Se", "Se", "Pd", "Pd", "Se", "Se", "Se", "Se", "Pd", "Pd", "Se", "Se", "Se", "Se", "Pd", "Pd", "Se", "Se", "Se", "Se", "Pd", "Pd", "Se", "Se", "Cd", "Cd", "Cd", "Cd", "Cd", "Cd", "Cd", "Cd", "Cd", "Cd", "Cd", "Cd", "Cd", "Cd", "Cd", "Cd", "Cd", "Cd", "Cd", "Cd", "Cd", "Cd", "Cd", "Cd", "Cd", "Cd", "Cd", "Cd", "Cd", "Cd", "Cd", "Cd", "Cd", "Cd", "Cd", "Cd", "Cd", "Cd", "Cd", "Cd", "Cd", "Cd", "Cd", "Cd", "Cd", "Cd", "Cd", "Cd", "Cd", "Cd", "Cd", "Cd", "Cd", "Cd", "Cd", "Cd", "Cd", "Cd", "Cd", "Cd", "Cd", "Cd", "Cd", "Cd", "Cd", "Cd", "Cd", "Cd", "Cd", "Cd", "Cd", "Cd", "Cd", "Cd", "Cd", "Cd", "Cd", "Cd", "Cd", "Cd", "Cd", "Cd", "Cd", "Cd", "Cd", "Cd", "Cd", "Cd"], "positions_A": [[-33.612, 4.079, 20.318], [-31.996, 6.981, 20.339], [-31.405, 4.764, 19.51], [-28.562, 7.679, 19.603], [-30.766, 8.355, 18.815], [-29.156, 5.439, 18.834], [-27.988, 4.06, 20.409], [-26.366, 6.971, 20.414], [-25.805, 4.746, 19.566], [-22.973, 7.678, 19.595], [-25.196, 8.335, 18.831], [-23.579, 5.438, 18.856], [-22.388, 4.052, 20.406], [-20.765, 6.988, 20.395], [-20.213, 4.756, 19.557], [-17.373, 7.7, 19.5], [-19.622, 8.349, 18.784], [-18.009, 5.458, 18.805], [-16.772, 4.068, 20.31], [-15.157, 7.015, 20.301], [-14.585, 4.784, 19.488], [-11.708, 7.718, 19.311], [-13.992, 8.386, 18.718], [-12.394, 5.473, 18.667], [-11.052, 4.082, 20.077], [-9.491, 7.0, 20.081], [-8.84, 4.79, 19.296], [-5.972, 7.7, 19.5], [-8.155, 8.384, 18.663], [-6.547, 5.456, 18.721], [-0.024, 0.038, 16.003], [-28.224, 2.951, 15.598], [-2.604, 1.685, 16.013], [-5.154, 0.315, 15.908], [-2.605, 4.612, 15.571], [-5.153, 3.227, 15.607], [-7.728, 1.923, 15.821], [-10.276, 0.573, 15.641], [-7.732, 4.848, 15.618], [-10.286, 3.494, 15.679], [-12.836, 2.15, 15.647], [-15.402, 0.805, 15.664], [-12.834, 5.07, 15.791], [-15.404, 3.736, 15.791], [-17.955, 2.397, 15.59], [-20.521, 1.111, 15.988], [-17.95, 5.312, 15.939], [-20.537, 4.043, 15.607], [-23.087, 2.658, 15.576], [-25.668, 1.411, 16.085], [-23.081, 5.585, 16.003], [-25.674, 4.344, 15.577], [-1.71, 0.089, 12.794], [-1.71, 3.012, 12.794], [-4.274, 1.683, 12.794], [-6.838, 0.354, 12.794], [-4.274, 4.606, 12.794], [-6.838, 3.278, 12.794], [-9.403, 1.949, 12.794], [-11.967, 0.62, 12.794], [-9.403, 4.872, 12.794], [-11.967, 3.543, 12.794], [-14.531, 2.215, 12.794], [-17.096, 0.886, 12.794], [-14.531, 5.138, 12.794], [-17.096, 3.809, 12.794], [-19.66, 2.48, 12.794], [-22.224, 1.152, 12.794], [-19.66, 5.404, 12.794], [-22.224, 4.075, 12.794], [-24.789, 2.746, 12.794], [-27.353, 1.417, 12.794], [-24.789, 5.669, 12.794], [-27.353, 4.341, 12.794], [0.0, 0.0, 9.913], [-28.208, 2.923, 9.913], [-2.564, 1.594, 9.913], [-5.129, 0.266, 9.913], [-2.564, 4.518, 9.913], [-5.129, 3.189, 9.913], [-7.693, 1.86, 9.913], [-10.257, 0.532, 9.913], [-7.693, 4.784, 9.913], [-10.257, 3.455, 9.913], [-12.822, 2.126, 9.913], [-15.386, 0.797, 9.913], [-12.822, 5.049, 9.913], [-15.386, 3.72, 9.913], [-17.95, 2.392, 9.913], [-20.515, 1.063, 9.913], [-17.95, 5.315, 9.913], [-20.515, 3.986, 9.913], [-23.079, 2.658, 9.913], [-25.643, 1.329, 9.913], [-23.079, 5.581, 9.913], [-25.643, 4.252, 9.913], [-1.71, 0.089, 7.0], [-1.71, 3.012, 7.0], [-4.274, 1.683, 7.0], [-6.838, 0.354, 7.0], [-4.274, 4.606, 7.0], [-6.838, 3.278, 7.0], [-9.403, 1.949, 7.0], [-11.967, 0.62, 7.0], [-9.403, 4.872, 7.0], [-11.967, 3.543, 7.0], [-14.531, 2.215, 7.0], [-17.096, 0.886, 7.0], [-14.531, 5.138, 7.0], [-17.096, 3.809, 7.0], [-19.66, 2.48, 7.0], [-22.224, 1.152, 7.0], [-19.66, 5.404, 7.0], [-22.224, 4.075, 7.0], [-24.789, 2.746, 7.0], [-27.353, 1.417, 7.0], [-24.789, 5.669, 7.0], [-27.353, 4.341, 7.0]]}, "structure_after_dft": {"cell_A": [[0.0, 5.847, 0.0], [-28.208, 0.0, 0.0], [0.0, 0.0, 27.414]], "symbols": ["Se", "Se", "Pd", "Pd", "Se", "Se", "Se", "Se", "Pd", "Pd", "Se", "Se", "Se", "Se", "Pd", "Pd", "Se", "Se", "Se", "Se", "Pd", "Pd", "Se", "Se", "Se", "Se", "Pd", "Pd", "Se", "Se", "Cd", "Cd", "Cd", "Cd", "Cd", "Cd", "Cd", "Cd", "Cd", "Cd", "Cd", "Cd", "Cd", "Cd", "Cd", "Cd", "Cd", "Cd", "Cd", "Cd", "Cd", "Cd", "Cd", "Cd", "Cd", "Cd", "Cd", "Cd", "Cd", "Cd", "Cd", "Cd", "Cd", "Cd", "Cd", "Cd", "Cd", "Cd", "Cd", "Cd", "Cd", "Cd", "Cd", "Cd", "Cd", "Cd", "Cd", "Cd", "Cd", "Cd", "Cd", "Cd", "Cd", "Cd", "Cd", "Cd", "Cd", "Cd", "Cd", "Cd", "Cd", "Cd", "Cd", "Cd", "Cd", "Cd", "Cd", "Cd", "Cd", "Cd", "Cd", "Cd", "Cd", "Cd", "Cd", "Cd", "Cd", "Cd", "Cd", "Cd", "Cd", "Cd", "Cd", "Cd", "Cd", "Cd", "Cd", "Cd"], "positions_A": [[-33.572, 4.015, 20.12], [-31.989, 6.916, 20.129], [-31.387, 4.717, 19.266], [-28.559, 7.644, 19.339], [-30.776, 8.306, 18.572], [-29.139, 5.408, 18.588], [-27.964, 4.003, 20.16], [-26.377, 6.919, 20.174], [-25.795, 4.718, 19.292], [-22.979, 7.668, 19.304], [-25.218, 8.306, 18.564], [-23.572, 5.429, 18.575], [-22.388, 4.027, 20.132], [-20.801, 6.958, 20.166], [-20.204, 4.753, 19.32], [-17.36, 7.697, 19.283], [-19.613, 8.353, 18.589], [-17.987, 5.457, 18.593], [-16.749, 4.052, 20.104], [-15.166, 6.98, 20.108], [-14.562, 4.773, 19.29], [-11.676, 7.694, 19.149], [-13.955, 8.382, 18.56], [-12.352, 5.451, 18.524], [-11.014, 4.037, 19.944], [-9.48, 6.944, 19.933], [-8.829, 4.754, 19.109], [-5.959, 7.66, 19.294], [-8.154, 8.347, 18.491], [-6.536, 5.423, 18.541], [-0.009, 0.024, 15.688], [-28.223, 2.941, 15.598], [-2.587, 1.632, 15.68], [-5.139, 0.294, 15.67], [-2.604, 4.564, 15.583], [-5.154, 3.21, 15.608], [-7.706, 1.881, 15.603], [-10.262, 0.548, 15.606], [-7.724, 4.812, 15.566], [-10.274, 3.469, 15.637], [-12.811, 2.119, 15.58], [-15.379, 0.786, 15.593], [-12.827, 5.041, 15.594], [-15.385, 3.717, 15.652], [-17.923, 2.37, 15.607], [-20.507, 1.063, 15.637], [-17.943, 5.289, 15.637], [-20.52, 3.994, 15.623], [-23.069, 2.653, 15.608], [-25.656, 1.356, 15.698], [-23.074, 5.578, 15.639], [-25.671, 4.291, 15.584], [-1.71, 0.089, 12.805], [-1.71, 3.012, 12.805], [-4.274, 1.683, 12.805], [-6.838, 0.354, 12.805], [-4.274, 4.606, 12.805], [-6.838, 3.278, 12.805], [-9.403, 1.949, 12.805], [-11.967, 0.62, 12.805], [-9.403, 4.872, 12.805], [-11.967, 3.543, 12.805], [-14.531, 2.215, 12.805], [-17.096, 0.886, 12.805], [-14.531, 5.138, 12.805], [-17.096, 3.809, 12.805], [-19.66, 2.48, 12.805], [-22.224, 1.152, 12.805], [-19.66, 5.404, 12.805], [-22.224, 4.075, 12.805], [-24.789, 2.746, 12.805], [-27.353, 1.417, 12.805], [-24.789, 5.669, 12.805], [-27.353, 4.341, 12.805], [0.0, 0.0, 10.059], [-28.208, 2.923, 10.059], [-2.564, 1.594, 10.059], [-5.129, 0.266, 10.059], [-2.564, 4.518, 10.059], [-5.129, 3.189, 10.059], [-7.693, 1.86, 10.059], [-10.257, 0.532, 10.059], [-7.693, 4.784, 10.059], [-10.257, 3.455, 10.059], [-12.822, 2.126, 10.059], [-15.386, 0.797, 10.059], [-12.822, 5.049, 10.059], [-15.386, 3.72, 10.059], [-17.95, 2.392, 10.059], [-20.515, 1.063, 10.059], [-17.95, 5.315, 10.059], [-20.515, 3.986, 10.059], [-23.079, 2.658, 10.059], [-25.643, 1.329, 10.059], [-23.079, 5.581, 10.059], [-25.643, 4.252, 10.059], [-1.71, 0.089, 7.279], [-1.71, 3.012, 7.279], [-4.274, 1.683, 7.279], [-6.838, 0.354, 7.279], [-4.274, 4.606, 7.279], [-6.838, 3.278, 7.279], [-9.403, 1.949, 7.279], [-11.967, 0.62, 7.279], [-9.403, 4.872, 7.279], [-11.967, 3.543, 7.279], [-14.531, 2.215, 7.279], [-17.096, 0.886, 7.279], [-14.531, 5.138, 7.279], [-17.096, 3.809, 7.279], [-19.66, 2.48, 7.279], [-22.224, 1.152, 7.279], [-19.66, 5.404, 7.279], [-22.224, 4.075, 7.279], [-24.789, 2.746, 7.279], [-27.353, 1.417, 7.279], [-24.789, 5.669, 7.279], [-27.353, 4.341, 7.279]]}}, {"contact_thickness": "5 planes", "contact_strains": [0.0255, -0.0282], "area_A2": 164.92, "weight": 0.5, "values": {"electron_barrier_eV": 0.566, "hole_barrier_eV": 1.679, "work_function_of_slab_underside_eV": 3.84, "vacuum_level_change_on_adding_sheet_eV": 0.517, "rigid_work_of_separation_J_per_m2": 0.523, "spacing_between_outer_planes_A": 2.921}, "largest_force_eV_per_A": 0.021, "structure_from_learned_potential": {"cell_A": [[0.0, 5.847, 0.0], [-28.208, 0.0, 0.0], [0.0, 0.0, 30.31]], "symbols": ["Se", "Se", "Pd", "Pd", "Se", "Se", "Se", "Se", "Pd", "Pd", "Se", "Se", "Se", "Se", "Pd", "Pd", "Se", "Se", "Se", "Se", "Pd", "Pd", "Se", "Se", "Se", "Se", "Pd", "Pd", "Se", "Se", "Cd", "Cd", "Cd", "Cd", "Cd", "Cd", "Cd", "Cd", "Cd", "Cd", "Cd", "Cd", "Cd", "Cd", "Cd", "Cd", "Cd", "Cd", "Cd", "Cd", "Cd", "Cd", "Cd", "Cd", "Cd", "Cd", "Cd", "Cd", "Cd", "Cd", "Cd", "Cd", "Cd", "Cd", "Cd", "Cd", "Cd", "Cd", "Cd", "Cd", "Cd", "Cd", "Cd", "Cd", "Cd", "Cd", "Cd", "Cd", "Cd", "Cd", "Cd", "Cd", "Cd", "Cd", "Cd", "Cd", "Cd", "Cd", "Cd", "Cd", "Cd", "Cd", "Cd", "Cd", "Cd", "Cd", "Cd", "Cd", "Cd", "Cd", "Cd", "Cd", "Cd", "Cd", "Cd", "Cd", "Cd", "Cd", "Cd", "Cd", "Cd", "Cd", "Cd", "Cd", "Cd", "Cd", "Cd", "Cd", "Cd", "Cd", "Cd", "Cd", "Cd", "Cd", "Cd", "Cd", "Cd", "Cd", "Cd", "Cd", "Cd", "Cd", "Cd", "Cd", "Cd", "Cd", "Cd", "Cd", "Cd", "Cd"], "positions_A": [[-33.643, 4.043, 23.211], [-32.027, 6.95, 23.232], [-31.436, 4.733, 22.405], [-28.589, 7.651, 22.495], [-30.793, 8.326, 21.712], [-29.187, 5.41, 21.727], [-28.014, 4.032, 23.298], [-26.392, 6.947, 23.308], [-25.83, 4.724, 22.46], [-22.997, 7.657, 22.498], [-25.218, 8.313, 21.728], [-23.602, 5.417, 21.756], [-22.415, 4.031, 23.31], [-20.792, 6.965, 23.306], [-20.239, 4.732, 22.465], [-17.4, 7.679, 22.41], [-19.65, 8.325, 21.693], [-18.035, 5.436, 21.715], [-16.799, 4.045, 23.22], [-15.186, 6.987, 23.214], [-14.613, 4.756, 22.396], [-11.736, 7.686, 22.233], [-14.018, 8.357, 21.631], [-12.419, 5.442, 21.586], [-11.085, 4.049, 23.004], [-9.519, 6.967, 23.004], [-8.876, 4.755, 22.215], [-6.004, 7.664, 22.394], [-8.194, 8.35, 21.574], [-6.588, 5.42, 21.622], [-0.023, 0.033, 18.895], [-28.225, 2.947, 18.53], [-2.603, 1.675, 18.908], [-5.156, 0.31, 18.793], [-2.608, 4.602, 18.506], [-5.158, 3.222, 18.558], [-7.732, 1.913, 18.716], [-10.282, 0.565, 18.58], [-7.738, 4.838, 18.562], [-10.29, 3.489, 18.617], [-12.834, 2.143, 18.58], [-15.401, 0.8, 18.602], [-12.839, 5.063, 18.709], [-15.403, 3.731, 18.727], [-17.949, 2.389, 18.521], [-20.518, 1.106, 18.903], [-17.947, 5.306, 18.847], [-20.529, 4.037, 18.534], [-23.078, 2.653, 18.514], [-25.667, 1.404, 18.979], [-23.077, 5.581, 18.9], [-25.672, 4.336, 18.516], [-1.71, 0.089, 15.716], [-1.71, 3.012, 15.716], [-4.274, 1.683, 15.716], [-6.838, 0.354, 15.716], [-4.274, 4.606, 15.716], [-6.838, 3.278, 15.716], [-9.403, 1.949, 15.716], [-11.967, 0.62, 15.716], [-9.403, 4.872, 15.716], [-11.967, 3.543, 15.716], [-14.531, 2.215, 15.716], [-17.096, 0.886, 15.716], [-14.531, 5.138, 15.716], [-17.096, 3.809, 15.716], [-19.66, 2.48, 15.716], [-22.224, 1.152, 15.716], [-19.66, 5.404, 15.716], [-22.224, 4.075, 15.716], [-24.789, 2.746, 15.716], [-27.353, 1.417, 15.716], [-24.789, 5.669, 15.716], [-27.353, 4.341, 15.716], [0.0, 0.0, 12.813], [-28.208, 2.923, 12.813], [-2.564, 1.594, 12.813], [-5.129, 0.266, 12.813], [-2.564, 4.518, 12.813], [-5.129, 3.189, 12.813], [-7.693, 1.86, 12.813], [-10.257, 0.532, 12.813], [-7.693, 4.784, 12.813], [-10.257, 3.455, 12.813], [-12.822, 2.126, 12.813], [-15.386, 0.797, 12.813], [-12.822, 5.049, 12.813], [-15.386, 3.72, 12.813], [-17.95, 2.392, 12.813], [-20.515, 1.063, 12.813], [-17.95, 5.315, 12.813], [-20.515, 3.986, 12.813], [-23.079, 2.658, 12.813], [-25.643, 1.329, 12.813], [-23.079, 5.581, 12.813], [-25.643, 4.252, 12.813], [-1.71, 0.089, 9.921], [-1.71, 3.012, 9.921], [-4.274, 1.683, 9.921], [-6.838, 0.354, 9.921], [-4.274, 4.606, 9.921], [-6.838, 3.278, 9.921], [-9.403, 1.949, 9.921], [-11.967, 0.62, 9.921], [-9.403, 4.872, 9.921], [-11.967, 3.543, 9.921], [-14.531, 2.215, 9.921], [-17.096, 0.886, 9.921], [-14.531, 5.138, 9.921], [-17.096, 3.809, 9.921], [-19.66, 2.48, 9.921], [-22.224, 1.152, 9.921], [-19.66, 5.404, 9.921], [-22.224, 4.075, 9.921], [-24.789, 2.746, 9.921], [-27.353, 1.417, 9.921], [-24.789, 5.669, 9.921], [-27.353, 4.341, 9.921], [0.0, 0.0, 7.0], [-28.208, 2.923, 7.0], [-2.564, 1.594, 7.0], [-5.129, 0.266, 7.0], [-2.564, 4.518, 7.0], [-5.129, 3.189, 7.0], [-7.693, 1.86, 7.0], [-10.257, 0.532, 7.0], [-7.693, 4.784, 7.0], [-10.257, 3.455, 7.0], [-12.822, 2.126, 7.0], [-15.386, 0.797, 7.0], [-12.822, 5.049, 7.0], [-15.386, 3.72, 7.0], [-17.95, 2.392, 7.0], [-20.515, 1.063, 7.0], [-17.95, 5.315, 7.0], [-20.515, 3.986, 7.0], [-23.079, 2.658, 7.0], [-25.643, 1.329, 7.0], [-23.079, 5.581, 7.0], [-25.643, 4.252, 7.0]]}, "structure_after_dft": {"cell_A": [[0.0, 5.847, 0.0], [-28.208, 0.0, 0.0], [0.0, 0.0, 30.31]], "symbols": ["Se", "Se", "Pd", "Pd", "Se", "Se", "Se", "Se", "Pd", "Pd", "Se", "Se", "Se", "Se", "Pd", "Pd", "Se", "Se", "Se", "Se", "Pd", "Pd", "Se", "Se", "Se", "Se", "Pd", "Pd", "Se", "Se", "Cd", "Cd", "Cd", "Cd", "Cd", "Cd", "Cd", "Cd", "Cd", "Cd", "Cd", "Cd", "Cd", "Cd", "Cd", "Cd", "Cd", "Cd", "Cd", "Cd", "Cd", "Cd", "Cd", "Cd", "Cd", "Cd", "Cd", "Cd", "Cd", "Cd", "Cd", "Cd", "Cd", "Cd", "Cd", "Cd", "Cd", "Cd", "Cd", "Cd", "Cd", "Cd", "Cd", "Cd", "Cd", "Cd", "Cd", "Cd", "Cd", "Cd", "Cd", "Cd", "Cd", "Cd", "Cd", "Cd", "Cd", "Cd", "Cd", "Cd", "Cd", "Cd", "Cd", "Cd", "Cd", "Cd", "Cd", "Cd", "Cd", "Cd", "Cd", "Cd", "Cd", "Cd", "Cd", "Cd", "Cd", "Cd", "Cd", "Cd", "Cd", "Cd", "Cd", "Cd", "Cd", "Cd", "Cd", "Cd", "Cd", "Cd", "Cd", "Cd", "Cd", "Cd", "Cd", "Cd", "Cd", "Cd", "Cd", "Cd", "Cd", "Cd", "Cd", "Cd", "Cd", "Cd", "Cd", "Cd", "Cd", "Cd"], "positions_A": [[-33.602, 4.0, 22.941], [-32.027, 6.902, 22.953], [-31.417, 4.705, 22.092], [-28.585, 7.629, 22.182], [-30.796, 8.294, 21.41], [-29.164, 5.393, 21.429], [-27.992, 3.983, 23.012], [-26.41, 6.899, 23.026], [-25.824, 4.699, 22.145], [-23.003, 7.645, 22.163], [-25.239, 8.287, 21.427], [-23.601, 5.407, 21.432], [-22.407, 4.0, 22.992], [-20.824, 6.933, 23.014], [-20.234, 4.729, 22.159], [-17.391, 7.677, 22.121], [-19.644, 8.328, 21.427], [-18.02, 5.436, 21.433], [-16.775, 4.029, 22.944], [-15.196, 6.959, 22.943], [-14.597, 4.756, 22.114], [-11.712, 7.682, 21.949], [-13.996, 8.365, 21.38], [-12.395, 5.438, 21.34], [-11.04, 4.021, 22.748], [-9.518, 6.929, 22.736], [-8.86, 4.743, 21.906], [-5.988, 7.65, 22.107], [-8.18, 8.336, 21.299], [-6.565, 5.413, 21.354], [-0.008, 0.033, 18.572], [-28.229, 2.949, 18.431], [-2.59, 1.632, 18.552], [-5.142, 0.3, 18.509], [-2.603, 4.564, 18.422], [-5.156, 3.218, 18.458], [-7.708, 1.884, 18.423], [-10.265, 0.554, 18.437], [-7.724, 4.815, 18.413], [-10.273, 3.476, 18.494], [-12.812, 2.125, 18.413], [-15.378, 0.791, 18.427], [-12.828, 5.043, 18.435], [-15.388, 3.721, 18.508], [-17.926, 2.377, 18.419], [-20.51, 1.072, 18.526], [-17.942, 5.297, 18.511], [-20.524, 4.003, 18.458], [-23.074, 2.664, 18.426], [-25.661, 1.363, 18.611], [-23.077, 5.591, 18.532], [-25.673, 4.296, 18.413], [-1.71, 0.089, 15.624], [-1.71, 3.012, 15.624], [-4.274, 1.683, 15.624], [-6.838, 0.354, 15.624], [-4.274, 4.606, 15.624], [-6.838, 3.278, 15.624], [-9.403, 1.949, 15.624], [-11.967, 0.62, 15.624], [-9.403, 4.872, 15.624], [-11.967, 3.543, 15.624], [-14.531, 2.215, 15.624], [-17.096, 0.886, 15.624], [-14.531, 5.138, 15.624], [-17.096, 3.809, 15.624], [-19.66, 2.48, 15.624], [-22.224, 1.152, 15.624], [-19.66, 5.404, 15.624], [-22.224, 4.075, 15.624], [-24.789, 2.746, 15.624], [-27.353, 1.417, 15.624], [-24.789, 5.669, 15.624], [-27.353, 4.341, 15.624], [0.0, 0.0, 12.886], [-28.208, 2.923, 12.886], [-2.564, 1.594, 12.886], [-5.129, 0.266, 12.886], [-2.564, 4.518, 12.886], [-5.129, 3.189, 12.886], [-7.693, 1.86, 12.886], [-10.257, 0.532, 12.886], [-7.693, 4.784, 12.886], [-10.257, 3.455, 12.886], [-12.822, 2.126, 12.886], [-15.386, 0.797, 12.886], [-12.822, 5.049, 12.886], [-15.386, 3.72, 12.886], [-17.95, 2.392, 12.886], [-20.515, 1.063, 12.886], [-17.95, 5.315, 12.886], [-20.515, 3.986, 12.886], [-23.079, 2.658, 12.886], [-25.643, 1.329, 12.886], [-23.079, 5.581, 12.886], [-25.643, 4.252, 12.886], [-1.71, 0.089, 10.167], [-1.71, 3.012, 10.167], [-4.274, 1.683, 10.167], [-6.838, 0.354, 10.167], [-4.274, 4.606, 10.167], [-6.838, 3.278, 10.167], [-9.403, 1.949, 10.167], [-11.967, 0.62, 10.167], [-9.403, 4.872, 10.167], [-11.967, 3.543, 10.167], [-14.531, 2.215, 10.167], [-17.096, 0.886, 10.167], [-14.531, 5.138, 10.167], [-17.096, 3.809, 10.167], [-19.66, 2.48, 10.167], [-22.224, 1.152, 10.167], [-19.66, 5.404, 10.167], [-22.224, 4.075, 10.167], [-24.789, 2.746, 10.167], [-27.353, 1.417, 10.167], [-24.789, 5.669, 10.167], [-27.353, 4.341, 10.167], [0.0, 0.0, 7.38], [-28.208, 2.923, 7.38], [-2.564, 1.594, 7.38], [-5.129, 0.266, 7.38], [-2.564, 4.518, 7.38], [-5.129, 3.189, 7.38], [-7.693, 1.86, 7.38], [-10.257, 0.532, 7.38], [-7.693, 4.784, 7.38], [-10.257, 3.455, 7.38], [-12.822, 2.126, 7.38], [-15.386, 0.797, 7.38], [-12.822, 5.049, 7.38], [-15.386, 3.72, 7.38], [-17.95, 2.392, 7.38], [-20.515, 1.063, 7.38], [-17.95, 5.315, 7.38], [-20.515, 3.986, 7.38], [-23.079, 2.658, 7.38], [-25.643, 1.329, 7.38], [-23.079, 5.581, 7.38], [-25.643, 4.252, 7.38]]}}], "run_times": ["starting structure from the learned potential PET-MAD, 2 runs (118 to 140 atoms): 82 to 86 s each on 16 vCPUs (AMD EPYC).", "r²SCAN+rVV10 relaxation in our DFT code, 2 runs (118 to 140 atoms): 1,871 to 1,954 s each on 60 vCPUs (AMD EPYC).", "r²SCAN+rVV10 single point in our DFT code, 2 runs (118 to 140 atoms): 540 to 577 s each on 60 vCPUs (AMD EPYC).", "r²SCAN+rVV10 single points on the whole and its two parts in our DFT code, 2 runs (118 to 140 atoms): 685 to 860 s each on 60 vCPUs (AMD EPYC)."]}